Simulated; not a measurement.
{"formula": "ZrMnAl", "space_group": "Imma", "property": "Bader charges", "method": {"name": "r²SCAN, with Bader's analysis of the density", "program": "our DFT code", "known_error": "In our tests on over 100 crystals, our DFT code's and VASP's mean charges of an element differed by 0.01 e in the median, and by about 0.3 e at most, in perchlorates, where our DFT code's match a calculation with all the electrons."}, "notes": ["A Bader charge is not an oxidation state: in a salt it's usually smaller, and in an alloy it also counts how the atoms share the space.", "Our own script averages the atoms' charges, and gives any maximum of the density on a bond between two like atoms of a non-metal or metalloid to those atoms.", "Electrons between the atoms, as in an electride, count as an atom's unless the density has a maximum there.", "The remaining notes are on the crystal's structure and ground state.", "r²SCAN can give a metal moments that are too large, or that the real one lacks, and can choose the wrong order.", "r²SCAN's large moments on Mn made several metals' volumes over 5% too large in our tests."], "values": {"mean_charges_e": {"Zr": 1.1, "Mn": -0.83, "Al": -0.27}, "mean_basin_volumes_Å3": {"Zr": 17.0, "Mn": 18.5, "Al": 16.6}}, "structure": {"cell": {"a": 5.34, "b": 5.307, "c": 7.362}, "sites": [["Zr", "4e", 0, 0.25, 0.6231], ["Mn", "4c", 0.25, 0.25, 0.25], ["Al", "4a", 0, 0, 0]], "relaxed_in": "r²SCAN", "starting_structure": "a calculated one from the Alexandria database"}, "ground_state": {"method": "r²SCAN", "program": "our DFT code", "energy_above_hull_meV_per_atom": 26, "magnetic_order": "ferrimagnetic"}, "notes_on_the_results": {"notes": ["The remaining notes are on the crystal's structure and ground state.", "The crystal lies 26 meV per atom above another structure of this formula, one from our own calculations in space group Cmcm."]}, "run_times": {"this_property": ["Our DFT code, r²SCAN single point with Bader charges (6 atoms, 10×10×10 k-mesh, spin-polarised): 12 s on 16 vCPUs (AMD EPYC)."]}}